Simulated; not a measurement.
{"film": "amorphous In–Ga oxide (In:Ga = 1:2)", "defect": "an oxygen vacancy", "method": "Plane-wave PAW DFT in VASP 6.6.1, with the potentials In_d, Ga_d_GW, Zn, O and H, at 450 eV, in a periodic amorphous cell of about 72 metal atoms, made self-consistent at the one k-point (¼, ¼, ¼). Each run begins with a rough one in PBEsol, which in a charged cell gives a BRMIX warning, as it starts from neutral atoms. Every run is a single point at a structure that r²SCAN relaxed in our DFT code, in a cell that a learned potential had quenched. A defect's structure is a minimum from a search about one site. It needn't be the lowest there, nor its charge the stable one. The cell has one defect for about 100 O, and a uniform background cancels any charge. Its O are matched to the perfect film's by the least movement, which also names any vacant site, and a distance from the defect is from the nearest of that site and its H. r²SCAN and LAK are meta-GGAs, and HSE06 is a screened hybrid. A quadrupole coupling, as NMR sees it, is C_Q = eQV_zz/h, where V_zz is the largest principal value in size of the electric field gradient at the nucleus, with the atoms at rest and no spin. η is that tensor's asymmetry, from 0 to 1, and near 1 the sign of C_Q means little. Q is 2.85783 for ²H, −25.58 for ¹⁷O, 772 for ¹¹⁵In, 107 for ⁷¹Ga and 122 for ⁶⁷Zn, in mb (Pyykkö, Mol. Phys. 116, 1328, 2018), the last good to 8%. The cores are frozen, so their polarisation is left out. The atoms described are any H, any hydroxyl's O, the nearest metal to any H on metal and, where electrons are trapped, the nearby metal or pair of metals whose spheres gain most s electrons in r²SCAN. Beside an H, those must also match the metals that hold the electrons in our DFT code. If that leaves no O or no metal, the most changed one is added, which is that within 4 Å whose 1s level the defect moves most, up or down. In, Ga and Zn count as bonded to O within 2.65, 2.35 and 2.5 Å, and to H within 2.45, 2.2 and 2.25, and H to O within 1.3.", "film's_making": "The film is modelled by 8 cubic, periodic and stoichiometric cells of 180 atoms, with no surface and no hydrogen of their own. A learned potential cooled each from a melt, at 10 K/ps from 1,900 to 700 K, at no pressure. r²SCAN relaxed the cells to zero pressure, though a cube keeps a shear stress of about 1 GPa, and aged them: it put a vacancy (neutral, and +2) or a proton at each O, or a hydride beside each metal atom, relaxed, undid that and relaxed again, and kept any form that was over 0.04 eV lower with no O–O or metal–metal bond. A wider search can still find lower ones. A sputtered or ALD film isn't made so, and its structure may differ.", "known_errors": "Against PySCF's r²SCAN with all electrons in 11 small molecules, the gradients at In, Ga and Zn were on average 10 to 12% too small with the usual potentials, and 2 to 4% with semicore ones, which free the next s and p shells. With either they were about 4% too small at O, and 3% too large at H. In four cells of amorphous InGaZnO₄, semicore potentials raised In's by 10%, Ga's by 9% and Zn's by 4%. No value here is corrected for that. In five defects' cells with the usual potentials, a cutoff of 600 eV or four k-points moved an element's in r²SCAN by under 1% on average. No larger cell was tried, and no second code has repeated a film.", "lab_check": "Against seven measured couplings of Zn, Ga and O in crystalline oxides and hydroxides, r²SCAN's median miss was 20%, which misses our bar of 15%, LAK's 20% and HSE06's 18%. r²SCAN's were 20 to 26% too small at three Ga, 43% at the one Zn, and up to 17% too large at three O. With semicore potentials, which we tried afterwards, its median miss was 18%. We found none at In or H, or in a film.", "series": "Quadrupole couplings: oxygen vacancies in amorphous In–Ga oxide (In:Ga = 1:2)", "cell": {"name": "cell 3, site 164", "atoms_with_no_defect": "In24 Ga48 O108", "side_Å": 12.97, "film's_density_g/cm³": 5.82}, "charge": "+2", "metals_about_the_vacant_site_in_the_perfect_film": "InGa2", "atoms_within_4_Å_of_the_defect_or_described_below,_by_their_numbers_in_this_cell,_xyz_in_Å": "the vacant site: 0.00 0.00 0.00; O 122: 0.61 1.25 0.34; In 1: 1.15 -1.31 -1.62; Ga 69: -0.44 2.41 -0.56; O 107: -0.79 -1.97 -1.38; Ga 49: 1.05 1.14 2.07; O 82: 0.34 -0.49 2.68; Ga 60: -1.50 -1.21 2.02; O 145: -2.14 0.54 1.92; O 129: 2.72 -0.11 -1.18; O 171: -2.27 1.90 -0.85; Ga 68: -0.75 -3.15 0.01; O 93: 1.28 -3.01 -0.10; O 104: 0.22 -0.33 -3.30; O 162: -2.58 -2.11 0.60; O 125: -0.50 -2.81 1.83; O 98: 2.98 -1.13 1.45; O 115: 0.14 2.65 -2.28; Ga 38: -3.22 1.43 0.68; In 11: 1.58 -2.59 1.97; O 117: -0.78 3.81 0.66; Ga 71: 0.14 1.44 -3.68", "about_this_form": ["The film doesn't go back once this defect is undone, so its changes include a lasting rearrangement."], "nuclei": [{"nucleus": "¹⁷O of atom 98", "is": "the most changed O within 4 Å", "neighbours_(and_how_many_O_each_metal_has)": "Ga at 1.83 Å (4 O), Ga at 1.85 Å (4 O), In at 2.09 Å (6 O)", "from_the_defect_Å": 3.5, "in_the_perfect_film": "Ga at 1.88 Å (4 O), Ga at 1.96 Å (5 O), Ga at 2.03 Å (5 O), In at 2.33 Å (6 O)", "moved_from_there_Å": 0.34, "in_the_perfect_film_in_r²SCAN": {"C_Q_MHz": 1.97, "η": 0.64}, "C_Q_MHz": {"r²SCAN": 5.23, "LAK": 4.83, "HSE06": 5.47}, "η": {"r²SCAN": 0.26, "LAK": 0.25, "HSE06": 0.27}}, {"nucleus": "¹¹⁵In of atom 1", "is": "the most changed metal within 4 Å", "neighbours": "O at 2.02, 2.06, 2.10, 2.16 and 2.28 Å; nearest metal Ga at 3.11 Å", "from_the_defect_Å": 2.38, "in_the_perfect_film": "O at 2.09, 2.12, 2.13, 2.17, 2.19 and 2.35 Å; nearest metal Ga at 3.03 Å", "moved_from_there_Å": 0.24, "in_the_perfect_film_in_r²SCAN": {"C_Q_MHz": -166, "η": 0.64}, "C_Q_MHz": {"r²SCAN": -296, "LAK": -293, "HSE06": -312}, "η": {"r²SCAN": 0.53, "LAK": 0.52, "HSE06": 0.53}}], "other_atoms_within_4_Å": {"columns": "the atom (and its neighbours), its distance from the defect in Å, C_Q in MHz in the perfect film in r²SCAN, the same here in r²SCAN, LAK and HSE06, and η here in r²SCAN", "rows": ["O 122 (Ga2, was InGa2) 1.43 4.30 -6.13 -5.77 -6.38 0.54", "Ga 69 (4 O, was 5 O) 2.52 -12.6 23.9 23.8 24.6 0.45", "O 107 (In2Ga) 2.54 -4.90 4.22 3.87 4.48 0.53", "Ga 49 (4 O, was 5 O) 2.58 24.6 -25.1 -25.0 -26.4 0.94", "O 82 (InGa3) 2.75 1.45 3.79 3.62 3.86 0.38", "Ga 60 (5 O) 2.79 15.5 -20.5 -20.7 -21.3 0.79", "O 145 (InGa2) 2.93 5.30 5.26 4.91 5.50 0.18", "O 129 (In2Ga) 2.96 4.95 6.03 5.63 6.24 0.30", "O 171 (Ga3) 3.08 6.13 5.77 5.42 5.95 0.18", "Ga 68 (5 O, was 4 O) 3.24 30.6 22.6 22.9 23.5 0.77", "O 93 (In3Ga) 3.27 1.30 -1.27 -1.23 -1.31 0.24", "O 104 (In2Ga) 3.33 3.90 4.62 4.19 4.90 0.74", "O 162 (In2Ga2, was In2Ga) 3.39 4.65 -1.98 -1.89 -2.05 0.78", "O 125 (InGa2) 3.40 2.17 2.25 2.16 2.33 0.19", "O 115 (InGa2) 3.50 5.19 4.83 4.56 5.03 0.86", "Ga 38 (4 O) 3.59 -14.4 18.8 18.7 19.3 0.88", "In 11 (6 O) 3.62 -228 227 226 239 0.07", "O 117 (InGa2) 3.94 4.44 5.17 4.91 5.35 0.59", "Ga 71 (4 O) 3.96 22.4 17.7 17.9 18.7 0.45"]}, "run_times": ["r²SCAN ground state, with core levels and field gradients, in VASP, 2 runs (179 to 180 atoms): 745 to 1,068 s each on 16 vCPUs (AMD EPYC, Intel Xeon).", "LAK ground state, with core levels and field gradients, in VASP (179 atoms): 771 s on 16 vCPUs (Intel Xeon).", "HSE06 ground state, with core levels and field gradients, in VASP (179 atoms): 3,434 s on 16 vCPUs (AMD EPYC)."]}